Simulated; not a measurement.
{"title": "Ge₂H₆(g) → GeH₃* + GeH₃*, at two top atoms that face each other across a trough (bare Si and bare Si) on otherwise H-covered Si(110)", "sort": "dissociative adsorption", "process": "epitaxy on Si from the vapour, or its doping, pretreatment or contamination", "equation": "Ge₂H₆(g) → GeH₃* + GeH₃*", "surface": "H-covered Si(110): unreconstructed. Each dangling bond bears H, except at the reacting site. The site is two top atoms that face each other across a trough (Si and Si), which are bare. What it costs to uncover a site isn't counted. In the equation, * marks a group on the surface.", "molecules": ["digermane"], "series": [{"series": "dissociative adsorption, as the site changes (reaction: Ge₂H₆(g) → GeH₃* + GeH₃*; crystal: Si; face: (110); cover of the other sites: H)", "what_changes": "the site", "here": "at two top atoms that face each other across a trough (bare Si and bare Si)"}, {"series": "dissociative adsorption, as the reaction changes (crystal: Si; face: (110); cover of the other sites: H; at two top atoms that face each other across a trough (bare Si and bare Si))", "what_changes": "the reaction", "here": "Ge₂H₆(g) → GeH₃* + GeH₃*"}], "method": {"slab": "The slab has 5 atomic layers, and was built at the bulk's r²SCAN+rVV10 lattice constants. Its lowest layer is held, as is the underside's ending of H. The top's reconstruction and cover were chosen, and weren't tested against others. For this record DFT relaxed all but the 24 held atoms of the slab's 82 (Si₆₀H₂₂), in a periodic cell of 11.53 by 10.87 Å at 90° (1.25 nm²) that is 27.5 Å high.", "dft": "Plane-wave PAW DFT in our DFT code, with a cutoff of 510 eV (around which the plane waves fade out), a 2×2 mesh of k-points shifted from Γ by 0.5 and 0.5 of a step, Gaussian smearing of 0.02 eV and a dipole correction. Each gas is one molecule in a box, at the same cutoff. Structures were converged on r²SCAN+rVV10's own forces, to 0.03 eV/Å unless a doubt says otherwise, by our optimiser, in which a learned potential only chooses the next point. Each energy is then a single point with a search for lower electronic states, magnetic ones included. The values in HSE06-D3(BJ), rev-vdW-DF2, RPBE and ωB97M-V are such single points on r²SCAN+rVV10's structures, and not those methods' own minima or saddles. RPBE has no dispersion term, so can put a state that dispersion binds, as it does a large adsorbed molecule, far too high.", "search": "Paths were searched with the potential PET-MAD (PET-MAD-S 1.6, learned from r²SCAN without spin), with D3(BJ) added. From 2 choices of reacting atoms it relaxed 296 poses with the bonds half made, tried to climb from 17 of them to saddles, and drove the bonds from 78 other starts, and found 1 path. One of the lowest paths was then tried in DFT. A path, or another reaction altogether, may exist.", "zero_point_terms": "They are harmonic, from the vibrations of 20 atoms at and around the reacting bonds, with all the others held. Each is for r²SCAN+rVV10's own states, and needn't suit a method whose value is between others."}, "known_errors": ["This sort of step missed our check against measurements. Against 3 measured activation energies of hydrides' and HCl's sticking on Si(001) and Ge(001), with zero-point terms added and the lowest of our mechanisms for each, r²SCAN+rVV10 was off by 0.33 eV on average (98% of their mean size), and too low in each. On the same structures the error was 0.26 eV (77%) in HSE06-D3(BJ), 0.21 eV (62%) in rev-vdW-DF2, 0.19 eV (57%) in RPBE. An apparent activation energy of sticking is only a rough measure of the saddle's energy from the gas.", "In 94 random steps of this kind, a second search with two to four times the tries found a path more than 0.1 eV lower, or one with no barrier, in 6, where barriers averaged 1.0 eV. Six slower ones hadn't ended, and neither search can find a mechanism that wasn't among its routes.", "On our structures, mostly of non-metals, VASP's single points repeated 133 of r²SCAN+rVV10's barriers to 0.008 eV on average (1% of their mean size), and 159 reaction energies to 0.012 eV (1%). A finer k-mesh moved such values by under 0.01 eV on average (under 1%), and by 0.17 eV at most.", "Energies are electronic ones, extrapolated to no smearing, with no zero-point, thermal or entropy terms and no spin–orbit coupling. They hold for this slab and coverage, and the slab's size wasn't varied for this case."], "doubts": ["Some of these results are doubtful; see the notes after them."], "reacting_bonds": {"where_the_product's_search_began": "GeH₃ goes to a surface Si atom and GeH₃ to the other", "bonds_to_form": ["Ge83–Si8", "Ge84–Si5"], "bonds_to_break": ["Ge83–Ge84"]}, "outcome": "No path for this step was found, so the barrier is unknown. One search ended thus: “It reacted in another way first.” The product is the lowest that a separate search with the potential found, relaxed by DFT.", "values": [{"quantity": "barrier", "definition": "No path was found.", "eV": null}, {"quantity": "adsorption energy", "definition": "The energy of the adsorbed complex less that of the reactants apart. It's negative where the gas binds, before it reacts. Only places near the reacting sites were searched.", "eV": {"r²SCAN+rVV10": -0.31, "HSE06-D3(BJ)": -0.53, "rev-vdW-DF2": -0.5, "RPBE": 0.24}, "agreement": "The slab's 3 methods with dispersion agree on the sign, and span 0.22 eV, or 71% of r²SCAN+rVV10's value. RPBE, without dispersion, has the opposite sign to r²SCAN+rVV10.", "zero_point_term_to_add_eV": {"r²SCAN+rVV10": 0.01}}, {"quantity": "reaction energy", "definition": "The energy of the surface after the step less that of the reactants apart. It's negative where the step releases energy.", "eV": {"r²SCAN+rVV10": -2.35, "HSE06-D3(BJ)": -2.61, "rev-vdW-DF2": -2.33, "RPBE": -1.52, "ωB97M-V": -2.76}, "agreement": "The slab's 4 methods with dispersion agree on the sign, and span 0.43 eV, or 18% of r²SCAN+rVV10's value. RPBE, without dispersion, has the same sign as r²SCAN+rVV10.", "zero_point_term_to_add_eV": {"r²SCAN+rVV10": 0.06}}], "states": {"about": "All of these are r²SCAN+rVV10's, unless a key names another method. An atom's number is its place in the cell, and a bonded neighbour is any atom within about 1.3 times the sum of the covalent radii, which at a saddle can be a mere contact. Energies count from the surface before the step, with any arriving gas far away. Stiff vibrations are the harmonic ones above 1300 cm⁻¹, of the atoms around the reacting bonds alone. Bader's charges are left out where their basins were doubtful, and on a slab with covalent bonds between like atoms, where their signs can mislead. Löwdin's are on another scale, and are too positive by the electrons that their orbitals miss, as their mean shows. Atoms' moments are Hirshfeld's. A slab's gap and edges are those of the whole thin slab at its k-points, surface states and underside included, so they aren't the material's own. Those points omit Γ, so they can overstate even the slab's gap, and serve only to compare states. Where a molecule has no bound empty level, its LUMO is a state of its box. The dipole is the whole cell's, and is positive where its positive end is on top.", "in_order": [{"state": "the surface before the step", "is": "a minimum", "stiff_vibrations_per_cm": [2148, 2149, 2152, 2157], "bonded_neighbours_Å": {"Si5": "Si2 2.33, Si17 2.33, Si3 2.33", "Si8": "Si11 2.33, Si20 2.33, Si10 2.33"}, "loewdin_charges_e": {"Si5": 0.02, "Si8": 0.02, "mean of all atoms": 0.04}, "moments_muB": {"cell": 0.0, "Si8": -0.57, "Si5": 0.57}, "gap_eV": {"r²SCAN+rVV10": 1.21, "HSE06-D3(BJ)": 1.55}, "band_edges_from_the_vacuum_eV": {"r²SCAN+rVV10": {"highest_filled": -5.09, "lowest_empty": -3.88}, "HSE06-D3(BJ)": {"highest_filled": -5.27, "lowest_empty": -3.73}}, "dipole_e_Å": -0.02}, {"state": "the arriving gas", "is": "a molecule of Ge₂H₆", "lengths_Å": {"Ge83–Ge84": 2.4}, "stiff_vibrations_per_cm": [2136, 2141, 2145, 2146, 2155, 2156], "bonded_neighbours_Å": {"Ge83": "H90 1.52, H89 1.52, H88 1.52, Ge84 2.40", "Ge84": "H86 1.52, H87 1.52, H85 1.52, Ge83 2.40"}, "loewdin_charges_e": {"Ge83": 0.28, "Ge84": 0.28, "mean of all atoms": 0.04}, "homo_lumo_gap_eV": {"r²SCAN+rVV10": 6.99, "HSE06-D3(BJ)": 7.16}}, {"state": "the adsorbed complex", "is": "a minimum off the path, the lowest that was found with the gas whole, which may lie at another site", "energy_eV": -0.31, "lengths_Å": {"Ge83–Ge84": 2.41, "H86–Si8": 1.72, "Ge84–Si8": 3.07}, "bonded_neighbours_Å": {"Si8": "H86 1.72, Si20 2.33, Si11 2.34, Si10 2.34", "Ge83": "H88 1.51, H89 1.52, H90 1.53, Ge84 2.41", "Ge84": "H85 1.52, H87 1.53, H86 1.65, Ge83 2.41", "H86": "Ge84 1.65, Si8 1.72"}, "loewdin_charges_e": {"Si8": 0.24, "Ge83": 0.32, "Ge84": 0.38, "H86": -0.05, "mean of all atoms": 0.04}, "gap_eV": {"r²SCAN+rVV10": 0.88, "HSE06-D3(BJ)": 1.31}, "dipole_e_Å": 0.35, "other_bonds_since_the_reactants": "Si8–H86 formed"}, {"state": "the surface after the step", "is": "a minimum", "energy_eV": -2.35, "lengths_Å": {"Ge83–Si8": 2.39, "Ge84–Si5": 2.39, "Ge83–Ge84": 3.83}, "bonded_neighbours_Å": {"Si5": "Si3 2.34, Si2 2.34, Si17 2.37, Ge84 2.39", "Si8": "Si10 2.34, Si11 2.34, Si20 2.37, Ge83 2.39", "Ge83": "H88 1.52, H90 1.52, H89 1.53, Si8 2.39", "Ge84": "H85 1.52, H86 1.52, H87 1.53, Si5 2.39"}, "loewdin_charges_e": {"Si5": 0.02, "Si8": 0.02, "Ge83": 0.24, "Ge84": 0.24, "mean of all atoms": 0.04}, "gap_eV": {"r²SCAN+rVV10": 2.04, "HSE06-D3(BJ)": 2.47}, "band_edges_from_the_vacuum_eV": {"r²SCAN+rVV10": {"highest_filled": -5.32, "lowest_empty": -3.28}, "HSE06-D3(BJ)": {"highest_filled": -5.56, "lowest_empty": -3.08}}, "dipole_e_Å": -0.03}]}, "structures": {"about": "Positions in Å of the reacting groups and the atoms that hold them, with the vacuum along +z. The slab is periodic in its plane, so two bonded atoms may be printed a cell apart. The minima and saddles are r²SCAN+rVV10's.", "the surface before the step": "Si2 3.84 1.38 14.89; Si3 7.69 1.38 14.89; Si5 5.76 2.69 14.83; Si8 3.85 6.82 14.82; Si10 1.92 8.13 14.89; Si11 5.77 8.14 14.89; Si17 5.77 4.09 12.96; Si20 3.84 5.43 12.96", "the surface after the step": "Si2 3.85 1.32 14.86; Si3 7.71 1.30 14.82; Si5 5.79 2.62 14.92; Si8 3.82 6.89 14.92; Si10 1.90 8.22 14.82; Si11 5.76 8.20 14.85; Si17 5.77 4.08 13.05; Si20 3.84 5.43 13.05; Ge83 3.68 6.31 17.23; Ge84 5.93 3.20 17.23; H85 6.87 4.34 17.59; H86 4.56 3.45 17.85; H87 6.48 1.92 17.86; H88 2.74 5.16 17.58; H89 3.14 7.59 17.87; H90 5.06 6.05 17.84"}, "notes_on_the_results": {"doubts": ["One of the potential's lowest adsorbed complexes reacted as DFT relaxed it, by this step or another, so there may be a way with no barrier, or a deeper well before the saddle."]}, "run_times": ["relaxations with the learned potential PET-MAD and D3(BJ) (82 atoms): 25 s on 8 vCPUs (AMD EPYC).", "r²SCAN+rVV10 relaxation in our DFT code, with the learned potential PET-MAD choosing the steps, 12 runs (82 to 90 atoms): 34 to 395 s each on 16 vCPUs (AMD EPYC).", "r²SCAN+rVV10 single point in our DFT code, with a search for lower electronic states, 12 runs (82 to 90 atoms): 107 to 260 s each on 16 vCPUs (AMD EPYC).", "search for the step's paths with the learned potential PET-MAD and D3(BJ), 2 runs (90 atoms): 6,556 to 11,645 s each on 16 vCPUs (AMD EPYC).", "search for the lowest product with the learned potential PET-MAD and D3(BJ) (90 atoms): 393 s on 16 vCPUs (AMD EPYC).", "r²SCAN+rVV10 relaxation of a molecule in our DFT code, with the learned potential PET-MAD choosing the steps (8 atoms): 21 s on 8 vCPUs (AMD EPYC).", "r²SCAN+rVV10 single point of a molecule in our DFT code, with a search for lower electronic states (8 atoms): 20 s on 8 vCPUs (AMD EPYC).", "rev-vdW-DF2 single point of a molecule in our DFT code, with a search for lower electronic states (8 atoms): 14 s on 8 vCPUs (AMD EPYC).", "RPBE single point of a molecule in our DFT code, with a search for lower electronic states (8 atoms): 6 s on 8 vCPUs (AMD EPYC).", "HSE06-D3(BJ) single point of a molecule in our DFT code, with a search for lower electronic states (8 atoms): 18 s on 8 vCPUs (AMD EPYC).", "ωB97M-V single point of a molecule in our DFT code, with a search for lower electronic states (8 atoms): 39 s on 8 vCPUs (AMD EPYC).", "rev-vdW-DF2 single point in our DFT code, with a search for lower electronic states, 5 runs (82 to 90 atoms): 42 to 92 s each on 16 vCPUs (AMD EPYC).", "RPBE single point in our DFT code, with a search for lower electronic states, 5 runs (82 to 90 atoms): 40 to 83 s each on 16 vCPUs (AMD EPYC).", "HSE06-D3(BJ) single point in our DFT code, with a search for lower electronic states, 5 runs (82 to 90 atoms): 15 to 20 s each on one H200.", "ωB97M-V single point in our DFT code, with a search for lower electronic states, 4 runs (82 to 90 atoms): 33 to 44 s each on one H200.", "r²SCAN+rVV10 force constants by finite differences in our DFT code, 5 runs (82 to 90 atoms): 940 to 2,991 s each on 16 vCPUs (AMD EPYC, Intel Xeon).", "r²SCAN+rVV10 force constants by finite differences in our DFT code (8 atoms): 106 s on 8 vCPUs (AMD EPYC).", "r²SCAN+rVV10 search for saddles and their ends in our DFT code, with the learned potential PET-MAD choosing the steps (90 atoms): 3,874 s on 16 vCPUs (AMD EPYC)."]}